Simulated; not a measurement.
{"formula": "BaS", "space_group": "Fm-3m", "property": "relaxed structure and ground state", "method": {"name": "r²SCAN0", "program": "dft", "in_general": "The crystal is relaxed with density functional theory in a plane-wave PAW code, using r²SCAN0, a hybrid of r²SCAN with a quarter of exact exchange, with spin. DFT starts from a learned potential's guess (PET-MAD or PET-OMat) where that lies near the starting structure, and from the starting structure too where the guess goes far. A few collinear magnetic orders are tried wherever a moment survives, and the relaxation keeps the starting symmetry unless such an order lowers it. All this is at 0 K, for perfectly ordered crystals, without zero-point energy, spin–orbit coupling, a Hubbard U or long-range dispersion forces. Here r²SCAN relaxes each crystal first and searches its magnetic orders. r²SCAN0 then relaxes it again on a coarser k-mesh, and its energy is corrected to the usual mesh by the change that r²SCAN shows between the two. In HSE06, where we tested it, that leaves an error of about 2 meV per atom in an insulator, and up to 20 in a metal. Where both functionals give a crystal no moments and a gap of over 0.15 eV, and r²SCAN shows that the coarser mesh displaces its structure, that is corrected in the same way."}, "structure": {"cell": {"a": 6.41}, "sites": [["Ba", "4a", 0, 0, 0], ["S", "4b", 0.5, 0.5, 0.5]], "relaxed_in": "r²SCAN0", "starting_structure": "a measured one from the Crystallography Open Database", "before_relaxation": {"space_group": "Fm-3m", "cell": {"a": 6.388}, "sites": [["Ba", "4a", 0, 0, 0], ["S", "4b", 0.5, 0.5, 0.5]]}}, "values": {"volume_Å3_per_atom": 32.93, "density_g_per_cm3": 4.27, "formation_energy_eV_per_atom": -2.531, "band_gap_eV": 4.02, "least_direct_gap_eV": 4.17, "magnetic_order": "none"}, "measured": ["Measured at an unlisted temperature: a = 6.388 Å (Wyckoff, Crystal Structures, volume 1, 1963; COD 9008600). The relaxed volume is 1.0% larger."], "notes_on_the_results": {"notes": ["Relaxed BaS: space group Fm-3m, 2 atoms in the primitive cell, 32.93 Å³ per atom, 4.27 g/cm³", "Neighbours: Ba has 6 S at 3.21 Å [BaS₆ octahedron]. S has 6 Ba at 3.21 Å.", "Formation energy: −2.531 eV per atom, from bcc Ba (space group Im-3m) and orthorhombic S₈ (space group Fddd).", "Magnetism: no moments.", "r²SCAN had relaxed the crystal to 33.16 Å³ per atom.", "Band gap (r²SCAN0): 4.02 eV, indirect, from Γ to X. The least direct gap is 4.17 eV, at X. On this structure r²SCAN's gap is 2.57 eV, and its least direct gap is 2.68 eV."]}, "run_times": {"this_calculation": ["r²SCAN single point, 4 runs (2 atoms): from 1 s (4×4×4 k-mesh) to 4 s (5×5×5 k-mesh, spin-polarised) on 4 vCPUs (Intel Xeon), summing to 9 s.", "r²SCAN relaxation (2 atoms, 5×5×5 k-mesh, 4 steps): 4 s on 4 vCPUs (Intel Xeon 6975P-C).", "r²SCAN0 relaxation (2 atoms, 4×4×4 k-mesh, 3 steps): 22 s on 16 vCPUs (Intel Xeon).", "r²SCAN single point with band energies, 3 runs (2 atoms, 5×5×5 k-mesh): from 1 s (bands at 12 k-points) to 4 s (bands at 47 k-points) on 4 vCPUs (Intel Xeon), summing to 6 s.", "r²SCAN0 single point with band energies (2 atoms, 5×5×5 k-mesh, bands at 2 k-points): 4 s on 16 vCPUs (Intel Xeon).", "Together these used 8.2 vCPU-minutes."]}}